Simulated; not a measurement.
{"series": "Selective deposition: RuCpEt(CO)₂ [dicarbonyl(cyclopentadienyl)(ethyl)ruthenium], after each inhibitor, on two surfaces. The first is bare Ru(0001), and the second is methylated amorphous SiO₂ (a model of SiOCH), with 2.8 Si–CH₃ and 1.4 OH per nm²", "what_changes": "the inhibitor", "about": "These values are gathered from the members' own records, and the series may have further members that aren't given here. A pair of members is compared in the methods that have both. The methods disagree on it if two put it in opposite orders, each by more than any stated margin, and it's otherwise too close to tell if one is within that margin. Signs are counted likewise. A percentage is null where the mean size is within the margin. Agreement between methods doesn't show that they're right.", "quantities": [{"quantity": "the inhibitor's binding energy on the first clean surface less that on the second, in eV, which is negative where the first binds it more strongly", "methods_and_checks": ["Plane-wave PAW DFT, on periodic slabs. Learned potentials quenched any glass and proposed the poses and paths, and r²SCAN+rVV10 refined the lowest, so it gives the structures, bond lengths and charges. The other functionals' energies are single points on those structures, with hybrids only where the slab has a gap. A lower pose or path may exist, and only a few sorts of first reaction were searched. This method's transition states missed our check against measurements: r²SCAN+rVV10 put 18 of 19, mostly of small molecules on silicon and metals, lower against the gas than experiments do, and was off by 0.38 eV on average (76% of their mean size, or 3.7 decades in a rate at 250 °C), and rev-vdW-DF2 by 0.30 eV (59%). A second check judged r²SCAN+rVV10's mean errors by pass marks that we fixed beforehand. Its measurements are mostly of small molecules, and its desorptions mostly of weakly bound ones, near 200 K. The 55 free-energy barriers to desorption from metals were 22% off, mostly too high, which passes, but is no better than guessing one value for all (rev-vdW-DF2 was 30% off, mostly too low, and misses). Without Au and Ag r²SCAN+rVV10's error is 32%, which would miss. The 31 on bare oxides and graphite were 18% off, which passes (rev-vdW-DF2 was 29% off, and misses). The 20 prefactors of desorption were 1.5 decades off, mostly too high, which only just passes, but is no better than guessing one value for all. The 16 free-energy barriers to a first reaction on metals were 26% off, mostly too low, which misses (rev-vdW-DF2 was 26% off, mostly too low, and misses). The 14 free-energy barriers to a layer's decomposition on metals were 51% off, mostly too high, which misses, and is no better than guessing one value for all (rev-vdW-DF2 was 50% off, and misses). The worst was four times too high, in a perfect layer that left its fragments no free site, and 3 more layers gave no value. The 10 chances that a precursor reacts at a collision were 4.2 decades off, too high in 8, which misses, and is no better than guessing one value for all (rev-vdW-DF2 was 4.0 decades off, too high in 8, and misses). About half of those references are our estimates from the dose that saturates a face, whereas the calculation is for its best site. The 12 chances that H₂ or CH₄ reacts at a collision with a metal were 1.6 decades off, too high in 12, which passes (rev-vdW-DF2 was 1.0 decades off, too high in 10, and passes). The 43 full layers' densities were 27% off, which misses. On metals the outcome was right for 42 of 43 molecules that react on heating, and 18 of 27 that leave whole, which misses. Another 5 of its slowest cases hadn't ended. No rate was checked for a precursor of Mo, Ru or Hf, on a native oxide, or for any precursor on a layer. These are calculated steps on ideal slabs, and no forecast of whether or where a film grows, even where the methods agree. A rule that we built on such steps called 22 of 50 published cases of selective deposition rightly (44%), where always saying “no selectivity” gets 25."], "members": [{"member": "AcOH [acetic acid]", "note": "Its binding on SiOCH has these doubts. The search for poses also met a reacted state (AcOH → C₂H₄O₂(CH₃)*, with what it took from the face in brackets) at about -1.0 eV in r²SCAN+rVV10, below the bound molecule and every product on the surface that is given. No path to it is given, so the molecule may be held more firmly than these values and rates suggest.", "r²SCAN+rVV10": -0.26, "rev-vdW-DF2": -0.13, "optB88-vdW": 0.0}, {"member": "BuSH [butanethiol]", "r²SCAN+rVV10": -1.33, "rev-vdW-DF2": -1.02, "optB88-vdW": -0.75}, {"member": "Hacac [acetylacetone (enol)]", "r²SCAN+rVV10": -1.32, "rev-vdW-DF2": -0.88, "optB88-vdW": -0.51}, {"member": "SiMe₂(NMe₂)₂ [bis(dimethylamino)dimethylsilane]", "r²SCAN+rVV10": -1.16, "rev-vdW-DF2": -0.76, "optB88-vdW": -0.56}, {"member": "SiMe₃(NMe₂) [(dimethylamino)trimethylsilane]", "r²SCAN+rVV10": -0.61, "rev-vdW-DF2": -0.31, "optB88-vdW": -0.17}, {"member": "aniline", "r²SCAN+rVV10": -2.55, "rev-vdW-DF2": -2.12, "optB88-vdW": -1.62}], "agreement": {"margin": 0.05, "all methods": {"on_each_member's_sign": {"agree": 5, "disagree": 0, "too_close_to_tell": 1}, "on_each_pair's_order": {"agree": 13, "disagree": 0, "too_close_to_tell": 2}}, "rev-vdW-DF2 against r²SCAN+rVV10": {"on_each_member's_sign": {"agree": 6, "disagree": 0}, "on_each_pair's_order": {"agree": 14, "disagree": 0, "too_close_to_tell": 1}, "mean_difference": 0.335, "mean_absolute_difference_as_percent_of_the_mean_size": 27.8, "mean_absolute_difference_in_changes_between_members_as_percent_of_their_mean_size": 14.7}, "optB88-vdW against r²SCAN+rVV10": {"on_each_member's_sign": {"agree": 5, "disagree": 0, "too_close_to_tell": 1}, "on_each_pair's_order": {"agree": 13, "disagree": 0, "too_close_to_tell": 2}, "mean_difference": 0.603, "mean_absolute_difference_as_percent_of_the_mean_size": 50.1, "mean_absolute_difference_in_changes_between_members_as_percent_of_their_mean_size": 32.5}}}]}